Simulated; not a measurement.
{"formula": "IrSb3", "space_group": "Im-3", "property": "sound speeds, the Debye temperature, and rough estimates of the thermal conductivity", "method": {"name": "Christoffel's equation for sound, starting from the crystal as relaxed in rev-vdW-DF2", "program": "VASP 6.6.1", "run_in": "rev-vdW-DF2", "by_quantity": ["Debye temperature, longitudinal speed of sound, transverse speed of sound: rev-vdW-DF2, from the elastic constants"], "in_general": "The elastic constants, from strained cells in the ground state's own method, give the speeds and the Debye temperature. Cahill's model gives the conductivity of a glass, and Slack's formula a rough one for the crystal, with no scattering calculated and the anharmonicity guessed from Poisson's ratio. In our test on 51 measured crystals, with r²SCAN's elastic constants, Slack's was typically off by a factor of 2.6, either way. The ground state's own program gives the stresses. Our own scripts fit the elastic constants to them, and apply the published formulas."}, "values": {"longitudinal_sound_speed_of_a_polycrystal_in_km/s": 4.47, "shear_sound_speed_of_a_polycrystal_in_km/s": 2.58, "Debye_mean_of_the_sound_speeds_in_km/s": 2.86, "highest_sound_speed_in_any_direction_in_km/s": 4.7, "lowest_sound_speed_in_any_direction_in_km/s": 2.41, "acoustic_impedance_of_a_polycrystal_in_MRayl": 40.4, "Debye_temperature_from_the_elastic_constants_in_K": 289, "least_lattice_thermal_conductivity_at_300_K_by_Cahill's_model_in_W/(m_K)": 0.58, "lattice_thermal_conductivity_at_300_K_by_Slack's_formula_in_W/(m_K)": null}, "structure": {"cell": {"a": 9.359}, "sites": [["Ir", "8c", 0.25, 0.25, 0.25], ["Sb", "24g", 0, 0.1537, 0.3397]], "relaxed_in": "rev-vdW-DF2", "starting_structure": "a measured one from the Crystallography Open Database"}, "notes_on_the_results": {"notes": ["Sound, from the elastic constants by VASP's rev-vdW-DF2: in a polycrystal 4.47 km/s lengthwise and 2.58 in shear, from a bulk modulus of 100 GPa, a shear modulus of 60.3 GPa and a density of 9.03 g/cm³. Its acoustic impedance is 40.4 MRayl.", "The three waves' speeds in km/s are 4.70, 2.41 and 2.41 along a. Over all directions they range from 2.41 to 4.70.", "Debye temperature: 289 K, from a mean speed of 2.86 km/s, which is over the single crystal's directions and weights the slowest waves most.", "Cahill's model gives 0.58 W/(m K) at 300 K for the conductivity that its lattice would have as a glass, which is roughly the least that it could have.", "In rev-vdW-DF2 it is a metal, whose electrons carry and scatter heat, so Slack's estimate is left out."]}, "run_times": {"this_calculation": ["The learned potential PET-OMat, finite-difference Hessian to precondition DFT's relaxation, 2 runs (16 atoms): 11 to 12 s each on 4 vCPUs (AMD EPYC).", "VASP, rev-vdW-DF2 relaxation in a fixed cell for the elastic constants, 2 runs (16 atoms, 7×7×7 k-mesh): 29 min (3 steps) and 39 min (5 steps) on 32 vCPUs (Intel Xeon).", "Together these used 36 vCPU-hours."]}}